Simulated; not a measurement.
{"formula": "Cu2CdGeSe3S", "space_group": "Cm", "property": "point defect", "of": {"defect": "Se on S's site"}, "method": {"name": "r²SCAN supercell at one k-point, searched from several starting structures in PBEsol, corrected for its size, and set against HSE06's band edges", "program": "VASP 6.6.1, with our DFT code for the band edges and the permittivity, and pydefect 0.10.1 for the correction"}, "notes": ["Charges from +2 to −2 were calculated, in a supercell of 48 atoms whose images lie 10.5 Å apart. There, at one mean-value k-point, away from Γ, VASP relaxed 15 defect structures with PBEsol, and then, with r²SCAN, the best at each charge that the defect held. A relaxation stops, often at its first step in the second functional, once it is predicted to gain under 4 meV more in the first or 8 meV in the second, and that gain is counted. One that runs out of steps may have up to 50 meV left. The size correction (after Kumagai and Oba) uses a static permittivity of 11.6 to 12.0 by axis, from our DFT code's perturbation theory with r²SCAN. That functional gives this crystal a direct gap of only 0.30 eV, so the permittivity is a rough one, from a coarse k-mesh that avoids the points of high symmetry.", "An electron that might trap itself beside it wasn't sought. Only the nearest neighbours are listed, so longer bonds may be left out.", "The remaining notes are on the crystal's structure and ground state.", "r²SCAN puts Cu's and Ag's filled d levels too high, so such a compound's gap is typically 0.6 to 1.1 eV too narrow, and can close."], "values": {"host_band_gap_eV": 1.02, "stable_charges": [0], "transition_levels": [], "formation_energy_with_fermi_level_at_valence_band_top_eV": {"0": -0.05}, "formation_energy_with_fermi_level_in_mid_gap_eV": -0.05, "growth_for_these_energies": {"favours_the_defect": "most", "chemical_potentials_from_elements_at_0_K_eV": {"Se": -0.48, "S": -0.71}, "in_equilibrium_with": ["the phases into which the crystal would decompose, in its place", "solid Cu₅Ge₂S₇ (structure by analogy)", "solid Cu₅Ge₂Se₇ (structure by analogy)"]}}, "structure": {"cell": {"a": 8.054, "b": 8.074, "c": 6.76, "beta": 126.05}, "sites": [["Cu", "4b", 0, 0.2356, 0], ["Cd", "2a", 0.4869, 0, 0.4781], ["Ge", "2a", 0.9993, 0, 0.4831], ["Se", "2a", 0.6307, 0, 0.2102], ["Se", "4b", 0.1311, 0.2315, 0.757], ["S", "2a", 0.0929, 0, 0.2239]], "relaxed_in": "r²SCAN", "starting_structure": "a calculated one from the Open Quantum Materials Database"}, "ground_state": {"method": "r²SCAN", "program": "our DFT code", "energy_above_hull_meV_per_atom": 9, "magnetic_order": "none"}, "notes_on_the_results": {"notes": ["Aligned by the mean electrostatic potential, HSE06's valence-band top lies 0.56 eV below r²SCAN's, and its conduction-band bottom 0.15 eV above r²SCAN's, whose gap is 0.31 eV with the supercell's settings. Unless it is said below, a deep level stays put while those edges move, so its depth changes by that edge's shift.", "The defect is neutral at every Fermi level, with no level in the gap.", "At a charge of 0, it has 2 Cu at 2.39 Å, 1 Ge at 2.39 Å and 1 Cd at 2.66 Å, where S had 2 Cu at 2.27 Å, 1 Ge at 2.28 Å and 1 Cd at 2.57 Å.", "These energies put the crystal 9 meV per atom above its competing phases of other formulas, which is within the functional's error, so it is taken as level with them, which narrows the chemical potentials' range or fixes them.", "When neutral it costs about nothing, so it mixes freely with the host."], "on_the_method": {"known_error": "This sort of defect wasn't checked systematically, but donors' levels deeper than 0.1 eV were 0.4 eV from measured ones on average, and anion vacancies' 0.6 eV; formation energies were 0.5 eV off for Schottky and Frenkel pairs, nearly all in halides, and a like calculation of neutral oxygen vacancies was 0.8 eV off."}}, "run_times": {"this_property": ["Our DFT code, r²SCAN single point (8 atoms, 60 k-points): 16 s on 4 vCPUs (Intel Xeon Platinum 8175M).", "Our DFT code, HSE06 single point with band energies (8 atoms, 80 k-points, bands at 1 k-point): 80 s on 16 vCPUs (AMD EPYC).", "Our DFT code, r²SCAN single point with band energies (8 atoms, 5×5×5 k-mesh, bands at 4 k-points): 15 s on 4 vCPUs (AMD EPYC).", "Our DFT code, r²SCAN DFPT permittivity and Born charges with their ground state (8 atoms, 48 k-points): 2.5 min on 16 vCPUs (AMD EPYC).", "Our DFT code, r²SCAN DFPT Γ-point phonons with their ground state (8 atoms, 48 k-points): 15 min on 16 vCPUs (AMD EPYC).", "pydefect, finite-size charge corrections, 12 runs: 2 s each on 4 vCPUs, summing to 24 s.", "Its runs, timed or not, include those on the perfect crystal, and any on an element, but not those behind its hull of competing phases."]}}